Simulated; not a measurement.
{"formula": "WNi15Al4", "space_group": "P4/mmm", "property": "magnetic ground state among collinear orders", "method": {"name": "r²SCAN", "program": "dft", "known_error": "On metals of V to Ni other than oxides and halides in our tests, it told rightly whether a magnet has a net moment or is an antiferromagnet in 82 of 96, made strong magnets' net moments 14% too large on average, and gave moments to 13 of 22 that have no magnetic order. Its competing phases and elements may have used any of our builds. Put on one zero, their energies agreed within 0.13 meV per atom in nine of ten, but about one magnetic run in fifty ended in another state."}, "notes": ["The moments are spins alone, and a site's is that within a sphere whose radius is about 0.4 of its atom's shortest bond.", "A label such as Ni2 counts that element's sites, in the structure's order.", "The values with spin–orbit coupling rest on a further run, with no atom moved and the spins started along c. All the others leave it out.", "Moments that are too large can reverse the polarisation's sign, as they do in iron.", "In our tests r²SCAN made most magnetic metals' net moments too large, a few by over half. A weak moment can be several times too large, and even a large one may not be real."], "caution": "Some of these results are doubtful; see the notes after them.", "structure": {"cell": {"a": 3.547, "c": 17.625}, "sites": [["W", "1a", 0, 0, 0], ["Ni", "1c", 0.5, 0.5, 0], ["Ni", "2e", 0, 0.5, 0.5], ["Ni", "2h", 0.5, 0.5, 0.201], ["Ni", "2h", 0.5, 0.5, 0.4003], ["Ni", "4i", 0, 0.5, 0.1005], ["Ni", "4i", 0, 0.5, 0.3018], ["Al", "2g", 0, 0, 0.2054], ["Al", "2g", 0, 0, 0.4009]], "relaxed_in": "r²SCAN", "starting_structure": "a calculated one from the Alexandria database"}, "values": {"magnetic_order": "ferromagnetic", "kind_of_order_is_decided_in_this_method": false, "net_moment_μB_per_formula_unit": 2.03, "magnetisation_T": 0.11, "site_moments_μB": {"Ni2": 0.4, "Ni4": 0.39, "Ni6": 0.23, "Al2": -0.03}, "spin_polarisation_at_fermi_level_percent": -51, "with_spin_orbit": {"sizes_of_spin_moments_μB": {"Ni": {"from": 0.0, "to": 0.41}}, "net_spin_moment_μB_per_formula_unit": 2.13}, "without_it_on_the_same_k_points": {"sizes_of_spin_moments_μB": {"Ni": {"from": 0.0, "to": 0.41}}, "net_spin_moment_μB_per_formula_unit": 2.13}, "list_of_orders": [{"order": "parallel spins", "energy_meV_per_magnetic_atom": 0}, {"order": "spins opposed in none of the Ni4–Ni4 pairs at 3.51 Å and all of the Ni6–Ni6 pairs at 10.64 Å", "energy_meV_per_magnetic_atom": 0.0}, {"order": "spins opposed in all of the Ni4–Ni4 pairs at 3.51 Å and all of the Ni6–Ni6 pairs at 10.64 Å (0.3 μB on only 3/4 of the Ni)", "energy_meV_per_magnetic_atom": 11.5}]}, "ground_state": {"method": "r²SCAN", "program": "dft", "energy_above_hull_meV_per_atom": 1}, "notes_on_the_results": {"notes": ["By their coarse meshes of k-points, the list's energies can be several meV off.", "The polarisation is averaged over about 0.1 eV, and is negative since it favours the minority spin.", "The magnetic order is undecided, since the lowest states are too close to rank with confidence. One of them has opposed spins and no net moment, and the values are for another. DFT often gives a metal weak moments that the real one lacks, so this one's may not be real.", "This is the lowest state found from 24 collinear starts. The list's distances and energies, per magnetic atom, are from rougher runs with fewer k-points, on the structure relaxed from parallel spins. With the full k-points, and relaxed only where that promised a gain, the best other state lies 0.1 meV per magnetic atom higher. The list leaves out the state without moments, which lies at +19.0. The atoms that count as magnetic here are 53% of the Ni."]}}